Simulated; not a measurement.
{"formula": "Zr2PdGe2", "space_group": "P4/mbm", "property": "relaxed structure and formation energy", "method": {"name": "r²SCAN", "program": "dft", "known_error": "On alloys and other crystals with few anions or none in our tests, it missed measured formation enthalpies by 0.05 eV per atom and volumes by 1.5% on average. Its competing phases and elements may have used any of our builds. Put on one zero, their energies agreed within 0.13 meV per atom in nine of ten, but about one magnetic run in fifty ended in another state."}, "notes": ["A learned potential took the relaxation's first steps, and DFT finished it. No distortion of lower symmetry was looked for, except any that an order of spins or orbitals brings, so the crystal may be unstable against one.", "The hull is built from a list of measured and predicted phases of these elements, in the same method. Most of those were relaxed by a learned potential and then loosely by DFT, which in a few left the potential's cell as it was.", "In our tests the cohesive energies of 22 transition metals missed by 0.4 eV per atom on average, and a compound carries its elements' errors in proportion.", "The states at the Fermi level are averaged over about 0.1 eV.", "The formation energy is relative to ω-Zr (lower in r²SCAN than its usual form), fcc Pd (ferromagnetic in r²SCAN, unlike the real metal; the moments lower that metal by about 10 meV per Pd atom) and diamond Ge.", "Our list of phases has no other structure of this formula, so none was compared."], "values": {"formation_energy_eV_per_atom": -0.831, "energy_above_hull_meV_per_atom": 89, "cohesive_energy_eV_per_atom": 5.48, "band_gap_eV": 0.0, "states_at_fermi_level_per_eV_per_atom": 0.54, "unenhanced_sommerfeld_coefficient_mJ_per_K2_per_mol_of_atoms": 1.27, "density_g_per_cm3": 8.07, "volume_Å3_per_atom": 17.88, "magnetic_order": "none", "dimensions_of_bonding": 3, "is_polar": false, "nearest_neighbours_Å": {"Ge–Ge": 2.48, "Pd–Ge": 2.59, "Zr–Ge": 2.73}, "neighbours": {"Zr": "6 Ge (2 at 2.73 and 4 at 2.88 Å), 4 Pd at 3.19 Å and 5 Zr (1 at 3.25 and 4 at 3.47 Å)", "Pd": "4 Ge at 2.59 Å and 8 Zr at 3.19 Å [cuboctahedron]", "Ge": "1 Ge at 2.48 Å, 2 Pd at 2.59 Å and 6 Zr (2 at 2.73 and 4 at 2.88 Å)"}, "lowest_mixture_of_other_formulas": [{"formula": "ZrPdGe", "space_group": "Pnma", "share_of_atoms": 0.6, "formation_energy_eV_per_atom": -0.95, "structure_is_from": "the Materials Project"}, {"formula": "ZrGe", "space_group": "Pnma", "share_of_atoms": 0.4, "formation_energy_eV_per_atom": -0.875, "structure_is_from": "the Materials Project"}], "energy_above_that_mixture_meV_per_atom": 89}, "structure": {"cell": {"a": 6.632, "c": 4.064}, "sites": [["Zr", "4g", 0.1732, 0.6732, 0], ["Pd", "2b", 0, 0, 0.5], ["Ge", "4h", 0.3677, 0.8677, 0.5]], "relaxed_in": "r²SCAN", "before_relaxation": {"source": "a calculated one from the Alexandria database", "space_group": "P4/mbm", "cell": {"a": 6.666, "c": 4.089}, "sites": [["Zr", "4g", 0.1728, 0.6728, 0], ["Pd", "2b", 0, 0, 0.5], ["Ge", "4h", 0.3671, 0.8671, 0.5]]}}, "notes_on_the_results": {"notes": ["No lower state came from starting with parallel or opposed spins."]}, "run_times": {"relaxation_and_ground_state": ["The learned potential PET-MAD, first guess at the structure, which DFT may not use (10 atoms): 12 s on 4 vCPUs (Intel Xeon).", "r²SCAN single point, 11 runs: from 8 s (10 atoms, 192 k-points, light settings) to 39 s (10 atoms, 180 k-points, spin-polarised, light settings) on 4 vCPUs (Intel Xeon), summing to 3.9 min.", "r²SCAN single point (20 atoms, 96 k-points, spin-polarised, light settings): 13 s on 16 vCPUs (Intel Xeon).", "r²SCAN relaxation (10 atoms, 192 k-points, 5 steps): 25 s on 4 vCPUs (Intel Xeon).", "r²SCAN relaxation (10 atoms, 504 k-points, 5 steps): 14 s on 16 vCPUs (Intel Xeon).", "r²SCAN single point with band energies (10 atoms, 250 k-points, bands at 138 k-points): 15 s on 16 vCPUs (Intel Xeon).", "Together these used 29 vCPU-minutes."]}}